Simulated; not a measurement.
{"formula": "NbCrP", "space_group": "Pnma", "property": "surface energy and work function", "of": {"face": "(0 0 1)", "termination": "Nb, with P at 0.32 Å beneath it as cut"}, "method": {"name": "r²SCAN on a slab", "program": "dft", "known_error": "In our r²SCAN tests on four faces of Fe and Ni, work functions were 0.25 to 1.0 eV too low, and Fe's mean surface energy matched measurement; other magnets' are untested."}, "notes": ["Those differ slightly, which adds to the error of any difference between the runs, and can by itself fail a check.", "The slab was started in the crystal's magnetic order, and no other was tried at the face.", "The surface stress is rough: in our test on one face of a metal, it went from 0.8 to 1.9 N/m with the mesh and the thickness.", "The moments are sizes, for each element's outermost atoms, however deep those lie. Each is within a sphere whose radius is about 0.4 of its atom's shortest bond, so a change in that bond at the face changes the value by that alone.", "The cut breaks 27.1 Nb–Cr (2.85 to 2.96 Å), 18.1 Nb–P (2.61 Å), 9.0 Cr–P (2.41 Å) and 9.0 Nb–Nb (3.33 Å) bonds per nm², for the two new faces together.", "The slab is bare and stoichiometric. A learned potential (PET-OMat) chose its cut and starting positions, from which r²SCAN relaxed it. A reconstruction may have been missed, and no other thickness was tried.", "The remaining notes are on the crystal's structure and ground state.", "r²SCAN can give a metal moments that are too large, or that the real one lacks, and can choose the wrong order."], "values": {"surface_energy_J_per_m2": 2.6, "work_function_eV": 3.97, "tensile_surface_stress_averaged_over_directions_N_per_m": 1.3, "outer_atoms_move_out_from_slab_middle_A": {"Nb": -0.17}, "moment_within_spheres_of_topmost_atoms_μB": {"Cr": 2.42}, "their_moment_within_spheres_in_the_crystal_μB": {"Cr": 1.78}}, "structure": {"cell": {"a": 6.272, "b": 3.529, "c": 7.395}, "sites": [["Nb", "4c", 0.0303, 0.25, 0.1733], ["Cr", "4c", 0.1429, 0.25, 0.5619], ["P", "4c", 0.2693, 0.25, 0.8702]], "relaxed_in": "r²SCAN", "starting_structure": "a calculated one from the Materials Project", "slab": {"atoms": 24, "thickness_A": 14.8, "surface_cell": {"a": 3.53, "b": 6.27, "gamma": 90.0}}}, "ground_state": {"method": "r²SCAN", "program": "dft", "energy_above_hull_meV_per_atom": 0, "magnetic_order": "ferromagnetic"}, "notes_on_the_results": {"notes": ["Another cut of this face gives 2.09 J/m²."]}, "run_times": {"this_property": ["The learned potential PET-OMat, first guess at the structure, which DFT may not use (12 atoms): 9 s on 4 vCPUs (AMD EPYC).", "The learned potential PET-OMat, screening and relaxations of candidate slabs, 3 runs (at most 96 atoms): from 54 s (1 face) to 4.5 min (13 faces) on 16 vCPUs, summing to 6.3 min.", "r²SCAN relaxation in a fixed cell, with its SCF unconverged (60 atoms, 20 k-points, spin-polarised, cell with vacuum, 2 steps): 59 min on 16 vCPUs (AMD EPYC).", "r²SCAN relaxation in a fixed cell (60 atoms, 20 k-points, spin-polarised, cell with vacuum, 7 steps): 1.8 h on 32 vCPUs (AMD EPYC).", "r²SCAN single point, 6 runs (spin-polarised): from 25 s (12 atoms, 1,296 k-points) to 3.0 min (60 atoms, 48 k-points, cell with vacuum) on 16 vCPUs (AMD EPYC), summing to 8.6 min.", "r²SCAN relaxation in a fixed cell, 3 runs (24 atoms, spin-polarised, cell with vacuum, 5 steps): from 62 s to 1.8 min (both of those: 66 k-points) on 16 vCPUs (AMD EPYC), summing to 4.6 min.", "r²SCAN single point (24 atoms, 144 k-points, spin-polarised, cell with vacuum): 2.3 min on 16 vCPUs (AMD EPYC).", "Together these used 78 vCPU-hours.", "These runs were for 4 cuts of its faces together."]}}